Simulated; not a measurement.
{"what": "The least recoil energy that knocks C off a surface, as in sputtering and in the ion step of plasma atomic layer etching", "surface": "graphite(0001)", "kick": "It's given to the C atom, along the outward normal.", "series": "Other records change the material, its ending, the modifier, its coverage, the kicked atoms or the angle.", "method": "Born–Oppenheimer molecular dynamics in plane-wave PAW DFT, with r²SCAN in VASP, a cutoff of 400 eV and no dipole correction. It has a shifted 2×2 mesh, Gaussian smearing of 0.2 eV, whose free energy it follows, and the PAW file C.", "search": "The kicked atoms are given one common velocity, and the rest start still, at 0 K. Velocity Verlet moves them on VASP's forces, with no thermostat and a time step that keeps each move under about 0.1 Å. As bonds stretch, the electrons are solved again from spin-polarised starts, and a lower state is taken. A trial near the threshold then goes back to about where that state became the lower. The energy that it still gains is added to the outward motion of the kicked atoms and their ligands. A trial ends once the leading atom has turned back, or has come clear, with whatever it carries, by 2.5 Å more than the covalent radii's sum and at least 4 Å, or by 0.8 Å less once it's over the whole slab and pulled by under 0.2 eV/Å. One that does neither in 1.6 ps or 700 steps, or that nears the slab's next image, counts as not leaving. One that is clear counts as leaving if it has energy to spare. That is its kinetic energy along the normal, less the binding that remains and the numerical drift of the total energy, of which a hot molecule, or one with atoms that weren't kicked, is charged only its rise's share. The binding comes from the slab and the fragment calculated apart, each neutral and as it stands. Kicks are tried until one that takes it off and one that doesn't lie within 6%. That assumes that a stronger kick never does less, which can fail where the atom runs into others or can take them with it. Where that seemed likely, a weaker kick was tried too.", "limits": "This is one site and one direction, and counts only the first flight. What leaves is taken to be neutral, and the electrons stay in their lowest state that was found. Their total spin is free to change, which a real flight may be too quick for, and would then cost more. There are no vibrations, which would spread the threshold, and no spin–orbit coupling, which would lower it for a heavy open-shell atom. It isn't the ion energy at which sputtering begins, since an ion passes on only part of its energy, and that has to be turned outwards.", "check_against_measurements": "Three thresholds in r²SCAN were checked against electron-beam damage. A threshold's largest part is the energy to free an atom, which was checked by 24 elements' cohesive energies, without zero-point or spin–orbit terms. In r²SCAN those are a mean of 0.36 eV (6%) off, and the differences between elements 0.51 eV (25%), of which 94% have the right sign. The three thresholds meet the marks that were set beforehand, but those differences miss theirs, of 20%, so a comparison between elemental solids is rough. Graphite's own cohesive energy is 7.58 eV, 2.0% over its sublimation enthalpy at 298 K (CODATA, 1989).", "slab": "C₁₅₀, over 130 Å². The slab was cut from the bulk crystal, with 3 sheets. The lowest 2 are held. Its lattice is r²SCAN+rVV10's, from our DFT code. Its free atoms were relaxed in r²SCAN in VASP, to a largest force of 0.02 eV/Å.", "threshold_in_r²SCAN": {"eV": 21.4, "between_eV": [20.86, 21.86], "found": "as the middle of those two kicks, to within 2.3%", "the_C_leaves_just_above_it_as": "C", "ratio_to_the_frozen_removal_energy": 1.32}, "the_kicked_atoms": {"about": "In r²SCAN, before the kick. Bonds are judged by distance, up to 1.25 times the covalent radii's sum, but none is counted between a compound's cations, and only one for an H on a non-metal. Bader's charges scatter by about 0.1 e between like atoms.", "kicked_mass_Da": 12.0, "depth_of_the_C_under_the_highest_atom_Å": 0.0, "bonds_to_the_rest_Å": {"C–C": [1.42, 1.42, 1.42]}, "Bader_charges_e": {"the_kicked_C": 0.05, "mean_of_the_atoms_that_hold_it": {"C": -0.05}}}, "frozen_removal_energy": {"about": "The energy to take the kicked atoms far away with every atom frozen, theirs and the slab's, as single points on the r²SCAN structure. The slab and the free atoms are each neutral, and each the lowest that a few starting spins led to. The other methods start from r²SCAN's electronic states, and only rVV10 has long-range dispersion. Nothing relaxes, so it's more than a desorption energy.", "eV": {"r²SCAN": 16.14, "r²SCAN+rVV10": 16.26, "PBEsol": 16.58, "RPBE": 15.36}, "the_methods": "agree that it costs energy", "spread_eV": 1.22, "spread_%_of_r²SCAN's": 7.5, "moments_in_r²SCAN_μB": {"free C": 2, "the slab that is left": 0.1}}, "trials_in_r²SCAN": [{"kick_eV": 20.86, "outcome": "the C turned back", "after_fs": 99, "steps_calculated": 66, "highest_rise_Å": 3.34, "gained_by_changes_of_spin_state_eV": 0.02, "drift_of_the_total_energy_%_of_the_kick": 0.0}, {"kick_eV": 21.86, "outcome": "C leaves", "after_fs": 50, "steps_calculated": 53, "highest_rise_Å": 4.17, "kinetic_energy_along_the_normal_eV": 1.52, "binding_that_remains_eV": 0.13, "spare_eV": 1.42, "gained_by_changes_of_spin_state_eV": 0.18, "drift_of_the_total_energy_%_of_the_kick": -0.1}, {"kick_eV": 22.9, "outcome": "C leaves", "after_fs": 39, "steps_calculated": 62, "highest_rise_Å": 4.1, "kinetic_energy_along_the_normal_eV": 3.44, "binding_that_remains_eV": 0.13, "spare_eV": 3.31, "gained_by_changes_of_spin_state_eV": 0.05, "drift_of_the_total_energy_%_of_the_kick": 0.0}], "least_energy_of_a_particle_that_could_give_the_kick": {"about": "By the kinematics of one elastic head-on collision, from the r²SCAN threshold. They hold only for one direct hit from behind the atom, as by an electron that has crossed a thin foil, and aren't thresholds for a plasma's ions.", "an_ion_eV": {"He": 28.5, "Ne": 22.8, "Ar": 30.0, "Kr": 48.7, "Xe": 69.5}, "an_electron_keV": 106.0}, "tests_of_the_method": {"The frozen removal energy in r²SCAN on a shifted 3×3 mesh": {"eV": 16.19, "difference_eV": 0.04, "difference_%": 0.3}}, "structure": {"about": "In Å, with atoms counted from 0.", "cell": [[12.274, 0.0, 0.0], [-6.137, 10.629, 0.0], [0.0, 0.0, 20.7]], "symbols": ["C", "C", "C", "C", "C", "C", "C", "C", "C", "C", "C", "C", "C", "C", "C", "C", "C", "C", "C", "C", "C", "C", "C", "C", "C", "C", "C", "C", "C", "C", "C", "C", "C", "C", "C", "C", "C", "C", "C", "C", "C", "C", "C", "C", "C", "C", "C", "C", "C", "C", "C", "C", "C", "C", "C", "C", "C", "C", "C", "C", "C", "C", "C", "C", "C", "C", "C", "C", "C", "C", "C", "C", "C", "C", "C", "C", "C", "C", "C", "C", "C", "C", "C", "C", "C", "C", "C", "C", "C", "C", "C", "C", "C", "C", "C", "C", "C", "C", "C", "C", "C", "C", "C", "C", "C", "C", "C", "C", "C", "C", "C", "C", "C", "C", "C", "C", "C", "C", "C", "C", "C", "C", "C", "C", "C", "C", "C", "C", "C", "C", "C", "C", "C", "C", "C", "C", "C", "C", "C", "C", "C", "C", "C", "C", "C", "C", "C", "C", "C", "C"], "positions": [[0.0, 0.0, 2.0], [-1.227, 2.126, 2.0], [-2.455, 4.252, 2.0], [-3.682, 6.378, 2.0], [-4.909, 8.503, 2.0], [2.455, 0.0, 2.0], [1.227, 2.126, 2.0], [0.0, 4.252, 2.0], [-1.227, 6.378, 2.0], [-2.455, 8.503, 2.0], [4.909, 0.0, 2.0], [3.682, 2.126, 2.0], [2.455, 4.252, 2.0], [1.227, 6.378, 2.0], [0.0, 8.503, 2.0], [7.364, 0.0, 2.0], [6.137, 2.126, 2.0], [4.909, 4.252, 2.0], [3.682, 6.378, 2.0], [2.455, 8.503, 2.0], [9.819, 0.0, 2.0], [8.592, 2.126, 2.0], [7.364, 4.252, 2.0], [6.137, 6.378, 2.0], [4.909, 8.503, 2.0], [0.0, 1.417, 2.0], [-1.227, 3.543, 2.0], [-2.455, 5.669, 2.0], [-3.682, 7.795, 2.0], [-4.909, 9.921, 2.0], [2.455, 1.417, 2.0], [1.227, 3.543, 2.0], [0.0, 5.669, 2.0], [-1.227, 7.795, 2.0], [-2.455, 9.921, 2.0], [4.909, 1.417, 2.0], [3.682, 3.543, 2.0], [2.455, 5.669, 2.0], [1.227, 7.795, 2.0], [0.0, 9.921, 2.0], [7.364, 1.417, 2.0], [6.137, 3.543, 2.0], [4.909, 5.669, 2.0], [3.682, 7.795, 2.0], [2.455, 9.921, 2.0], [9.819, 1.417, 2.0], [8.592, 3.543, 2.0], [7.364, 5.669, 2.0], [6.137, 7.795, 2.0], [4.909, 9.921, 2.0], [0.0, 0.0, 5.342], [-1.227, 2.126, 5.342], [-2.455, 4.252, 5.342], [-3.682, 6.378, 5.342], [-4.909, 8.503, 5.342], [2.455, 0.0, 5.342], [1.227, 2.126, 5.342], [0.0, 4.252, 5.342], [-1.227, 6.378, 5.342], [-2.455, 8.503, 5.342], [4.909, 0.0, 5.342], [3.682, 2.126, 5.342], [2.455, 4.252, 5.342], [1.227, 6.378, 5.342], [0.0, 8.503, 5.342], [7.364, 0.0, 5.342], [6.137, 2.126, 5.342], [4.909, 4.252, 5.342], [3.682, 6.378, 5.342], [2.455, 8.503, 5.342], [9.819, 0.0, 5.342], [8.592, 2.126, 5.342], [7.364, 4.252, 5.342], [6.137, 6.378, 5.342], [4.909, 8.503, 5.342], [1.227, 0.709, 5.342], [0.0, 2.834, 5.342], [-1.227, 4.96, 5.342], [-2.455, 7.086, 5.342], [-3.682, 9.212, 5.342], [3.682, 0.709, 5.342], [2.455, 2.834, 5.342], [1.227, 4.96, 5.342], [0.0, 7.086, 5.342], [-1.227, 9.212, 5.342], [6.137, 0.709, 5.342], [4.909, 2.834, 5.342], [3.682, 4.96, 5.342], [2.455, 7.086, 5.342], [1.227, 9.212, 5.342], [8.592, 0.709, 5.342], [7.364, 2.834, 5.342], [6.137, 4.96, 5.342], [4.909, 7.086, 5.342], [3.682, 9.212, 5.342], [11.046, 0.709, 5.342], [9.819, 2.834, 5.342], [8.592, 4.96, 5.342], [7.364, 7.086, 5.342], [6.137, 9.212, 5.342], [6.133, 10.628, 8.71], [11.042, 2.125, 8.71], [9.815, 4.251, 8.71], [8.588, 6.377, 8.71], [7.36, 8.503, 8.71], [-3.686, 10.628, 8.71], [1.224, 2.125, 8.71], [-0.004, 4.251, 8.71], [-1.231, 6.377, 8.71], [-2.459, 8.503, 8.71], [-1.231, 10.628, 8.71], [3.678, 2.125, 8.71], [2.451, 4.251, 8.71], [1.224, 6.377, 8.71], [-0.004, 8.503, 8.71], [1.224, 10.628, 8.71], [6.133, 2.125, 8.71], [4.906, 4.251, 8.71], [3.678, 6.377, 8.71], [2.451, 8.503, 8.71], [3.678, 10.628, 8.71], [8.588, 2.125, 8.71], [7.36, 4.251, 8.71], [6.133, 6.377, 8.71], [4.906, 8.503, 8.71], [-0.002, 1.416, 8.71], [-1.23, 3.541, 8.71], [-2.457, 5.667, 8.71], [-3.684, 7.793, 8.71], [-4.912, 9.919, 8.71], [2.452, 1.416, 8.71], [1.225, 3.541, 8.71], [-0.002, 5.667, 8.71], [-1.23, 7.793, 8.71], [-2.457, 9.919, 8.71], [4.907, 1.416, 8.71], [3.68, 3.541, 8.71], [2.452, 5.667, 8.71], [1.225, 7.793, 8.71], [-0.002, 9.919, 8.71], [7.362, 1.416, 8.71], [6.135, 3.541, 8.71], [4.907, 5.667, 8.71], [3.68, 7.793, 8.71], [2.452, 9.919, 8.71], [9.817, 1.416, 8.71], [8.589, 3.541, 8.71], [7.362, 5.667, 8.71], [6.135, 7.793, 8.71], [4.907, 9.919, 8.71]], "held_atoms": [0, 1, 2, 3, 4, 5, 6, 7, 8, 9, 10, 11, 12, 13, 14, 15, 16, 17, 18, 19, 20, 21, 22, 23, 24, 25, 26, 27, 28, 29, 30, 31, 32, 33, 34, 35, 36, 37, 38, 39, 40, 41, 42, 43, 44, 45, 46, 47, 48, 49, 50, 51, 52, 53, 54, 55, 56, 57, 58, 59, 60, 61, 62, 63, 64, 65, 66, 67, 68, 69, 70, 71, 72, 73, 74, 75, 76, 77, 78, 79, 80, 81, 82, 83, 84, 85, 86, 87, 88, 89, 90, 91, 92, 93, 94, 95, 96, 97, 98, 99], "kicked_atoms": [100], "direction_of_the_kick": [0, 0, 1], "moves_of_over_0.2_Å_by_the_end_of_the_trial_at_21.86_eV": {"C 100": [0.0, 0.01, 4.17], "C 101": [-0.02, 0.0, 0.51], "C 104": [0.05, -0.02, 0.53], "C 105": [0.11, 0.0, 0.5], "C 106": [0.02, 0.0, 0.51], "C 120": [-0.11, 0.0, 0.5], "C 124": [-0.04, -0.01, 0.54], "C 125": [0.0, 0.07, 0.65], "C 129": [0.21, -0.04, 0.74], "C 130": [0.01, 0.0, 0.33], "C 145": [-0.01, 0.0, 0.33], "C 148": [0.0, 0.05, 0.39], "C 149": [-0.21, -0.04, 0.74]}}, "run_times": ["r²SCAN relaxation in VASP (150 atoms): 966 s on 32 vCPUs (Intel Xeon).", "single point in VASP (r²SCAN), 6 runs (149 to 150 atoms): 244 to 8,712 s each on 32 vCPUs (AMD EPYC, Intel Xeon).", "single points of a free atom or molecule in VASP, in several spin states (r²SCAN) (1 atoms): 94 s on 16 vCPUs (AMD EPYC).", "a leg of a r²SCAN trajectory in VASP, 15 runs (150 atoms): 4,051 to 9,242 s each on 32 vCPUs (AMD EPYC, Intel Xeon).", "single points in VASP (r²SCAN, r²SCAN+rVV10, PBEsol, RPBE), 2 runs (149 to 150 atoms): 371 to 444 s each on 32 vCPUs (AMD EPYC, Intel Xeon).", "single points of a free atom or molecule in VASP, in several spin states (r²SCAN, r²SCAN+rVV10, PBEsol, RPBE) (1 atoms): 43 s on 16 vCPUs (AMD EPYC).", "r²SCAN single point in VASP, with Bader's charges by critic2 (150 atoms): 509 s on 32 vCPUs (AMD EPYC)."]}